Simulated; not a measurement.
{"formula": "CaIn2O4", "space_group": "Fd-3m", "property": "dielectric response", "method": {"name": "r²SCAN perturbation theory, at 0 K", "program": "dft", "known_error": "In our tests against measurements, in r²SCAN, electronic permittivities of main-group and closed-shell compounds were typically 4% too high (65 crystals), and static ones under 20 were 4% off (85, mostly measured at room temperature)."}, "notes": ["The indices and the reflectance, at normal incidence, hold well below the gap and above the vibrations, and the polarisability is by Clausius and Mossotti's relation.", "Tensors have x along a and y in the plane of a and b, and a Born tensor is that of the atom at its site's listed position, with a row for each direction of the field.", "The listed frequencies are harmonic, at Γ and transverse, with each degenerate set given once. Stability away from Γ wasn't calculated.", "The remaining notes are on the crystal's structure and ground state.", "The gap in r²SCAN is typically 20 to 30% too narrow, by our tests."], "caution": "The crystal's structure or ground state is in some doubt; see the notes after the results.", "structure": {"origin_choice": 2, "cell": {"a": 9.28}, "sites": [["Ca", "8a", 0.125, 0.125, 0.125], ["In", "16d", 0.5, 0.5, 0.5], ["O", "32e", 0.264, 0.264, 0.264]], "relaxed_in": "r²SCAN", "starting_structure": "a calculated one from the Materials Project"}, "values": {"static_permittivity": 9.3, "electronic_permittivity": 3.71, "ionic_permittivity": 5.59, "refractive_index": 1.93, "principal_refractive_indices": [1.927, 1.927, 1.927], "birefringence": 0.0, "reflectance_below_the_gap": 0.1, "electronic_polarisability_Å3_per_formula_unit": 11.3, "static_permittivity_tensor": [[9.3, 0, 0], [0, 9.3, 0], [0, 0, 9.3]], "electronic_permittivity_tensor": [[3.71, 0, 0], [0, 3.71, 0], [0, 0, 3.71]], "born_charges_e": [{"site": "Ca", "mean": 2.41}, {"site": "In", "mean": 3.04, "tensor": [[3.04, 0.45, 0.45], [0.45, 3.04, 0.45], [0.45, 0.45, 3.04]]}, {"site": "O", "mean": -2.12, "tensor": [[-2.12, -0.06, -0.06], [-0.06, -2.12, -0.06], [-0.06, -0.06, -2.12]]}], "infrared_active_frequencies_cm-1": [152, 275, 348, 476], "permittivity_that_each_adds": [0.11, 0.52, 4.31, 0.66], "other_optical_frequencies_cm-1": [94, 163, 211, 274, 288, 310, 354, 429, 454, 510, 572, 598], "highest_polar_longitudinal_frequency_cm-1": 588}, "ground_state": {"method": "r²SCAN", "program": "dft", "energy_above_hull_meV_per_atom": 16, "magnetic_order": "none"}, "notes_on_the_results": {"notes": ["Of the 5.59 that the ions add to the mean permittivity, 4.31 comes from the vibration at 348 cm⁻¹ (kinetic energy 81% O and 19% In), 0.66 from that at 476 cm⁻¹ (88% O) and 0.52 from that at 275 cm⁻¹ (52% In and 47% Ca). The lowest vibration that adds 0.1 or more is at 152 cm⁻¹ (56% In, 34% Ca and 11% O), and adds 0.11. The polar vibrations' mean frequency, weighted by what each adds and taken over inverse squares, is 334 cm⁻¹.", "The lowest optical vibration's kinetic energy is 92% In, and the highest one's 100% O.", "The structure's symmetry forbids piezoelectricity.", "The remaining notes are on the crystal's structure and ground state.", "The crystal lies 16 meV per atom above another structure of this formula, one built by analogy with a form of SrIn₂O₄, in space group Pnma."]}, "run_times": {"this_property": ["r²SCAN DFPT Γ-point phonons, permittivity and Born charges with their ground state (14 atoms, 4×4×4 k-mesh, 4×4×4 k-mesh for the density and further k-points of its own for the field's response): 55 s on 4 vCPUs (Intel Xeon 6975P-C)."]}}